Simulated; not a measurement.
{"formula": "CaUTaO6", "space_group": "P-31c", "property": "magnetic ground state among collinear orders", "method": {"name": "r²SCAN+U (U = 1 eV on uranium)", "program": "dft", "known_error": "On oxides and halides of Ce and uranium we have tested it on only two measured magnets, which are too few to give its error."}, "notes": ["The moments are spins alone, and a site's is that within a sphere whose radius is about 0.4 of its atom's shortest bond.", "The values with spin–orbit coupling rest on a further run, with no atom moved and the spins started along c. All the others leave it out. A small change in an actinide's spin doesn't show that the coupling matters little.", "The moments on uranium are the spins alone, without the orbital moment, which opposes the spin and is usually as large or larger. The real moments on uranium, and their order, may be quite different, or they may vanish.", "In our tests on UO₂, CeO₂ and CeF₃, the gap in r²SCAN+U was about 1 to 3 eV too narrow (against the measured gaps in Chen and Kaltsoyannis, J. Phys. Chem. C 126, 11426, 2022; Lukens et al., Chemical Science, 2023; and Itoh et al., Journal of Luminescence, 2009).", "With spin–orbit coupling a gap in r²SCAN+U is usually too narrow, so it needn't be nearer the real one than the gap without."], "caution": "Some of these results are doubtful; see the notes after them.", "structure": {"cell": {"a": 5.567, "c": 9.609}, "sites": [["Ca", "2b", 0, 0, 0], ["U", "2c", "1/3", "2/3", 0.25], ["Ta", "2d", "2/3", "1/3", 0.25], ["O", "12i", 0.0214, 0.3734, 0.6393]], "relaxed_in": "r²SCAN+U (U = 1 eV on uranium)", "starting_structure": "a calculated one from the Alexandria database"}, "values": {"magnetic_order": "ferromagnetic", "kind_of_order_is_decided_in_this_method": false, "net_moment_μB_per_formula_unit": 1.0, "magnetisation_T": 0.09, "site_moments_μB": {"U": 0.9}, "with_spin_orbit": {"sizes_of_spin_moments_μB": {"U": 0.83}, "net_spin_moment_μB_per_formula_unit": 0.93}, "without_it_on_the_same_k_points": {"sizes_of_spin_moments_μB": {"U": 0.9}, "net_spin_moment_μB_per_formula_unit": 1.0}, "list_of_orders": [{"order": "parallel spins", "energy_meV_per_magnetic_atom": 0}, {"order": "spins opposed in none of the U–U pairs at 5.57 Å and half at 5.78 Å", "energy_meV_per_magnetic_atom": 0.0}, {"order": "spins opposed in none of the U–U pairs at 5.57 Å and all at 5.78 Å", "energy_meV_per_magnetic_atom": 0.1}, {"order": "spins opposed in 2/3 of the U–U pairs at 5.57 Å and 1/3 at 5.78 Å", "energy_meV_per_magnetic_atom": 0.2}]}, "ground_state": {"method": "r²SCAN+U", "program": "dft", "energy_above_hull_meV_per_atom": 65}, "notes_on_the_results": {"notes": ["By their coarse meshes of k-points, the list's energies can be several meV off.", "The lowest orders that were compared lie within 1 meV per magnetic atom of each other, so in this method the crystal would order only below about 10 K, if at all, unless other pairs of spins couple more strongly.", "The magnetic order is undecided, since the lowest states are too close to rank with confidence. One of them has opposed spins and no net moment, and the values are for another.", "This is the lowest state found from seven collinear starts. The list's distances and energies, per U, are from rougher runs with fewer k-points, on the structure relaxed from parallel spins. The gap depends on the order: in r²SCAN+U and on the same k-points, another state, with opposed spins and no net moment, has a gap that is 0.05 eV wider. The list leaves out further states, from +0.2 up.", "The electrons with a U may settle in several states, and this is the lowest that a search found in this cell."]}}